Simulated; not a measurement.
{"formula": "MgSnN2", "space_group": "I-42d", "property": "Bader charges", "method": {"name": "r²SCAN, with Bader's analysis of the density", "program": "our DFT code", "known_error": "In our tests on over 100 crystals, our DFT code's and VASP's mean charges of an element differed by 0.01 e in the median, and by about 0.3 e at most, in perchlorates, where our DFT code's match a calculation with all the electrons."}, "notes": ["A Bader charge is not an oxidation state: in a salt it's usually smaller, and in an alloy it also counts how the atoms share the space.", "Our own script averages the atoms' charges, and gives any maximum of the density on a bond between two like atoms of a non-metal or metalloid to those atoms.", "The values leave out spin–orbit coupling.", "The remaining notes are on the crystal's structure and ground state.", "The gap in r²SCAN is typically 20 to 30% too narrow, by our tests."], "values": {"mean_charges_e": {"Mg": 1.7, "Sn": 1.96, "N": -1.83}, "mean_basin_volumes_Å3": {"Mg": 5.4, "Sn": 14.4, "N": 18.0}}, "structure": {"cell": {"a": 4.83, "c": 9.564}, "sites": [["Mg", "4a", 0, 0, 0], ["Sn", "4b", 0, 0, 0.5], ["N", "8d", 0.254, 0.25, 0.125]], "relaxed_in": "r²SCAN", "starting_structure": "a calculated one from the Open Quantum Materials Database"}, "ground_state": {"method": "r²SCAN", "program": "our DFT code", "energy_above_hull_meV_per_atom": 21, "magnetic_order": "none"}, "notes_on_the_results": {"notes": ["The remaining notes are on the crystal's structure and ground state.", "The crystal lies 21 meV per atom above another structure of this formula, one from the Materials Project in space group Pna2_1."]}, "run_times": {"this_property": ["Our DFT code, r²SCAN single point with Bader charges (8 atoms, 400 k-points): 7 s on 4 vCPUs (AMD EPYC)."]}}